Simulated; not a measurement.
{"material": "amorphous Ge₇₈Pb₂₂ oxide", "nominal_atomic_percent": {"Ge": 28.06, "O": 64.03, "Pb": 7.91}, "how_its_cells_were_made": "The learned potential PET-MAD-S 1.6 cooled 6 melts of about 100 atoms (starting temperature 3300 to 3700 K) at 73 to 82 K/ps, with its pressure corrected to DFT's, to 45% of their starting temperature, and then to 300 K in a few ps. VASP, in r²SCAN+rVV10 without spin, then relaxed each glass's atoms and volume at 0 K. Springs kept the hot anions from pairing. So fast a quench leaves more disorder than a real glass has, and the composition may really crystallise or unmix.", "cell": "Number 1 of 6. One cell's values scatter about the glass's.", "atoms_in_the_cell": {"Ge": 28, "O": 64, "Pb": 8}, "structure": {"method": "A learned potential's quench, last relaxed in r²SCAN+rVV10 by our DFT code.", "cubic_cell_side_angstrom": 11.51, "positions_angstrom": {"Ge": [[8.4, 0.16, 1.08], [1.6, 1.68, 10.33], [7.45, 3.49, 6.88], [2.81, 7.7, 2.64], [8.44, 8.15, 7.42], [8.69, 10.37, 9.67], [10.07, 1.68, 9.22], [3.49, 10.64, 1.81], [11.09, 9.49, 8.32], [0.82, 4.16, 4.49], [11.46, 3.92, 7.55], [7.27, 7.24, 4.93], [7.58, 5.64, 0.71], [7.52, 5.78, 8.97], [3.94, 0.94, 6.55], [11.46, 4.83, 10.75], [4.83, 1.03, 3.72], [9.45, 5.31, 5.23], [4.38, 0.93, 9.49], [0.8, 9.3, 1.06], [7.28, 10.3, 3.75], [5.38, 1.28, 0.74], [1.28, 7.43, 10.08], [9.26, 2.98, 0.39], [3.9, 5.91, 4.77], [4.91, 5.15, 7.56], [2.43, 4.64, 9.29], [6.91, 0.73, 5.83]], "O": [[6.44, 1.68, 4.43], [1.36, 5.08, 7.9], [11.4, 6.59, 10.77], [2.74, 0.41, 9.9], [9.08, 0.3, 8.78], [1.8, 10.75, 1.26], [10.7, 3.98, 0.57], [10.76, 4.9, 4.08], [2.59, 11.44, 6.69], [11.4, 1.22, 10.28], [7.05, 8.48, 6.32], [5.69, 10.91, 3.38], [8.45, 3.85, 5.49], [9.65, 1.43, 1.22], [3.11, 6.39, 1.55], [3.89, 8.93, 1.91], [6.07, 5.89, 1.56], [7.65, 9.46, 8.56], [1.87, 2.88, 9.05], [4.87, 2.09, 2.24], [10.04, 8.82, 7.04], [8.48, 10.7, 2.52], [1.74, 8.63, 11.25], [3.73, 5.94, 6.55], [8.81, 6.82, 0.77], [7.09, 1.3, 1.0], [5.44, 11.38, 6.37], [0.75, 3.2, 5.99], [10.66, 9.62, 1.14], [8.03, 3.96, 1.15], [7.43, 8.55, 3.66], [3.4, 7.55, 4.27], [4.89, 2.08, 10.79], [8.09, 10.57, 11.28], [7.55, 1.75, 7.07], [4.68, 11.18, 0.66], [10.18, 9.46, 9.81], [4.15, 4.46, 8.97], [3.29, 0.16, 3.2], [6.07, 6.34, 8.13], [10.62, 2.3, 7.65], [1.69, 4.57, 10.94], [1.17, 8.31, 2.53], [8.34, 6.07, 3.9], [3.93, 1.83, 5.05], [7.96, 10.98, 5.23], [5.8, 6.28, 4.81], [2.71, 6.53, 9.65], [1.9, 5.53, 4.72], [0.21, 11.0, 7.9], [8.67, 7.05, 8.81], [8.57, 6.68, 6.16], [10.64, 5.28, 6.67], [4.17, 4.55, 3.75], [8.05, 4.25, 8.31], [8.89, 2.48, 10.28], [1.83, 2.01, 0.52], [10.8, 4.17, 9.28], [6.94, 5.52, 10.58], [5.79, 3.97, 6.58], [0.83, 8.24, 8.57], [5.47, 11.12, 9.37], [1.35, 3.24, 3.11], [4.37, 1.85, 7.98]], "Pb": [[4.71, 7.12, 0.15], [3.06, 3.94, 1.71], [1.04, 6.86, 6.44], [5.34, 9.49, 7.92], [6.46, 4.28, 3.48], [0.57, 0.56, 6.07], [9.68, 7.87, 2.44], [0.6, 1.23, 2.15]]}}, "density": {"method": "The volume that VASP's r²SCAN+rVV10 gave after the learned potential's quench.", "known_error": "It was 4% from the measured density (root mean square) in 45 oxide glasses and dense films.", "g_per_cm3": 5.14}, "thermal_conductivity": {"method": "Calculated by the harmonic theory of Allen and Feldman, in r²SCAN+rVV10 without spin, by our plane-wave PAW DFT code. That relaxed the cell's atoms again at its volume, to 0.003 eV/Å, and found its force constants by perturbation theory, at 500 eV and Γ. They were interpolated to 4×4×4 wavevectors, with the long-ranged forces of the Born charges. A mode's diffusivity sums its couplings to the others by the heat flux, and we gave that sum's delta function a Gaussian's standard deviation of 1 meV, which is four spacings of the lower half of the modes. The modes have Bose–Einstein statistics, and the structure is frozen at every temperature. Anharmonicity, the long free paths of sound waves, any electrons' heat and a film's interfaces are left out.", "known_error": "It usually reads low, and it failed its check on films. For about 55 bulk oxide glasses at room temperature, it gave a median 0.8 of the measured value, and 0.65 to 1.1 for eight in ten. About a quarter of those were measured as diffusivities, which we multiplied by our own heat capacities. For 19 oxide and nitride films the median was 0.8 too, but that range was 0.5 to 1.6, and it predicted the changes between one laboratory's films no better than assuming none. In–Zn and In–Ga–Zn oxides read 0.45 to 0.75, and no oxide of Hf or Zr could be checked. Other temperatures are nearly unchecked, and the cold values can be much lower still, as Si₃N₄'s was at 100 K.", "at_300_k_w_per_m_k": 0.452, "along_x_y_and_z_at_300_k_w_per_m_k": [0.432, 0.463, 0.46], "by_temperature_w_per_m_k": {"100 K": 0.268, "150 K": 0.343, "200 K": 0.392, "250 K": 0.426, "300 K": 0.452, "400 K": 0.485, "500 K": 0.504, "600 K": 0.516}}, "dielectric_response": {"method": "Perturbation theory in r²SCAN+rVV10 by our DFT code, on a shifted 2×2×2 mesh, with the ions' part from the harmonic modes at Γ. One soft mode can dominate that part in a cell.", "known_error": "These weren't themselves checked against measurements. In 356 oxide cells both constants were a median 2% above those of a method in VASP, whose static constant erred by about 25% against measured oxides. That one was 1.6 to 1.8 times too high for five of nine films with much La or Zr, and only 0.4 to 0.6 of the four highest measured constants, those of Nb₂O₅, SrTa₂O₆, LaLuO₃ and a bismuth borate.", "electronic_dielectric_constant": 3.28, "static_dielectric_constant": 9.77, "mean_born_charges_e": {"Ge": 3.4, "O": -1.85, "Pb": 2.87}}, "run_times": ["r²SCAN+rVV10 relaxation, perturbation theory with a field and Allen–Feldman sums in our DFT code (100 atoms): 761 s on 16 vCPUs (AMD EPYC)."]}